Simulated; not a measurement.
{"formula": "Nb4Co5Bi5", "space_group": "I-4", "property": "relaxed structure and formation energy", "method": {"name": "r²SCAN", "program": "dft", "known_error": "On compounds other than oxides and halides in our tests, it missed measured formation enthalpies by 0.06 eV per atom and volumes by 1.6% on average. Its competing phases and elements may have used any of our builds. Put on one zero, their energies agreed within 0.13 meV per atom in nine of ten, but about one magnetic run in fifty ended in another state."}, "notes": ["A learned potential took the relaxation's first steps, and DFT finished it. No distortion of lower symmetry was looked for, except any that an order of spins or orbitals brings, so the crystal may be unstable against one.", "The values with spin–orbit coupling rest on a further run, with no atom moved. All the others leave it out. In our tests on four compounds of Pb, formation energies lay 0.12 eV per atom below measured enthalpies on average without the coupling, and 0.03 below with it.", "The hull is built from a list of measured and predicted phases of these elements, in the same method. Most of those were relaxed by a learned potential and then loosely by DFT, which in a few left the potential's cell as it was.", "In our tests the cohesive energies of 22 transition metals missed by 0.4 eV per atom on average, and a compound carries its elements' errors in proportion.", "Without spin–orbit coupling, which lowers free atoms of Tl, Pb, Bi and Po, the cohesive energy is too high.", "A label such as Co1 counts that element's sites, in the structure's order.", "Our list of phases has no other structure of this formula, so none was compared.", "r²SCAN puts the magnetic metals Cr, Fe and Co too low in energy beside many of their compounds, so one that has been made can seem unstable, most of all where that element is among its competing phases. In our tests, the formation energies of CoSb, Co₂P, Zr₂Co, HfCo₂, FeGe, FeSi and Cr₃Si lay about 0.1 to 0.2 eV per atom above measured ones, but those of Pt's alloys with Cr or Fe (CrPt₃, FePt, FePt₃ and Fe₃Pt) lay about as far below."], "caution": "Some of these results are doubtful; see the notes after them.", "structure": {"cell": {"a": 9.466, "c": 6.047}, "sites": [["Nb", "8g", 0.0947, 0.198, 0.2582], ["Co", "2a", 0, 0, 0], ["Co", "8g", 0.1074, 0.7162, 0.4715], ["Bi", "2c", 0, 0.5, 0.25], ["Bi", "8g", 0.0888, 0.2226, 0.7603]], "relaxed_in": "r²SCAN", "before_relaxation": {"source": "a calculated one from the Open Quantum Materials Database", "space_group": "I-4", "cell": {"a": 9.523, "c": 6.082}, "sites": [["Nb", "8g", 0.0948, 0.198, 0.2576], ["Co", "2a", 0, 0, 0], ["Co", "8g", 0.1081, 0.7159, 0.4715], ["Bi", "2c", 0, 0.5, 0.25], ["Bi", "8g", 0.088, 0.2229, 0.7602]]}}, "values": {"formation_energy_eV_per_atom": -0.006, "energy_above_hull_meV_per_atom": 67, "cohesive_energy_eV_per_atom": 4.35, "band_gap_eV": 1.06, "gap_is_direct": false, "least_direct_gap_eV": 1.26, "density_g_per_cm3": 10.49, "volume_Å3_per_atom": 19.35, "magnetic_order": "none", "formation_energy_with_spin_orbit_eV_per_atom": 0.044, "band_gap_with_spin_orbit_eV": 1.03, "least_direct_gap_with_spin_orbit_eV": 1.25, "dimensions_of_bonding": 3, "is_polar": false, "nearest_neighbours_Å": {"Nb–Co": 2.45, "Co–Bi": 2.56}, "neighbours": {"Nb": "4 Co at 2.45 to 2.60 Å and 6 Bi at 2.98 to 3.18 Å", "Co1": "4 Nb at 2.60 Å and 4 Bi at 2.69 Å", "Co2": "3 Nb (1 at 2.45, 1 at 2.57 and 1 at 2.58 Å) and 4 Bi at 2.56 to 2.65 Å", "Bi1": "4 Co at 2.65 Å and 4 Nb at 3.00 Å", "Bi2": "4 Co at 2.56 to 2.69 Å and 5 Nb at 2.98 to 3.18 Å"}, "shortest_distances_of_other_pairs_Å": {"Bi–Bi": 3.9}, "lowest_mixture_of_other_formulas": [{"formula": "NbCo", "space_group": "Pm-3m", "share_of_atoms": 0.571, "formation_energy_eV_per_atom": -0.127, "structure_is_from": "the Materials Project"}, {"formula": "Bi", "share_of_atoms": 0.357}, {"formula": "Co", "share_of_atoms": 0.071}], "energy_above_that_mixture_meV_per_atom": 67}, "notes_on_the_results": {"notes": ["The formation energy is relative to bcc Nb, ferromagnetic fcc Co (lower in r²SCAN than its usual form) and rhombohedral Bi.", "No moments survive from a start with parallel spins.", "The band gap is indirect, from the zone-boundary point k = (0.5, 0, 0.5) to the zone-boundary point k = (1, 0, 0). The least direct gap lies at a point near k = (0, 0, 0.66). Here k is in the reciprocal axes of the conventional cell.", "Spin–orbit coupling narrows the gap in r²SCAN little, if at all. In our tests on such compounds of Pb, Bi or Po, that gap was typically 20 to 30% narrower than HSE06's, which may itself be too wide."]}, "run_times": {"relaxation_and_ground_state": ["The learned potential PET-OMat, first guess at the structure, which DFT may not use (14 atoms): 10 s on 4 vCPUs (AMD EPYC).", "r²SCAN single point, 3 runs (14 atoms): from 13 s (32 k-points) to 37 s (160 k-points) on 4 vCPUs (AMD EPYC), summing to 75 s.", "r²SCAN relaxation (14 atoms, 32 k-points, 5 steps): 22 s on 4 vCPUs (AMD EPYC).", "r²SCAN single point with band energies, 2 runs (14 atoms, 32 k-points): 30 s (bands at 31 k-points) and 34 s (bands at 46 k-points) on 4 vCPUs (AMD EPYC).", "r²SCAN+SOC single point with band energies (14 atoms, 32 k-points, bands at 10 k-points): 22 s on 16 vCPUs (AMD EPYC).", "Together these used 17 vCPU-minutes."]}}